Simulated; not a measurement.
{"formula": "Pb7Cl2F12", "space_group": "P-6", "property": "elastic stiffness", "method": {"name": "r²SCAN, from the stresses under small strains with the atoms relaxed, at 0 K", "program": "dft", "known_error": "In our tests of r²SCAN on semiconductors and insulators without moments, the bulk modulus was typically 6% from the measured one (167 crystals), and the shear modulus 4%, mostly too high (57)."}, "notes": ["The values leave out spin–orbit coupling.", "The remaining notes are on the crystal's structure and ground state.", "Without spin–orbit coupling, the gap in r²SCAN of a halide of Tl or Pb is typically about 10% too narrow.", "With spin–orbit coupling a gap in r²SCAN is usually too narrow, so it needn't be nearer the real one than the gap without."], "caution": "Some of these results are doubtful; see the notes after them.", "values": {"bulk_modulus_GPa": null, "shear_modulus_GPa": null, "young_modulus_GPa": null, "poisson_ratio": null, "elastically_stable": null, "elastic_constants_GPa": null, "density_g_per_cm3": 8.03}, "measured": ["Measured: density 8.19 g/cm³ (single crystal, measured density)."], "structure": {"cell": {"a": 10.253, "c": 3.972}, "sites": [["Pb", "1a", 0, 0, 0], ["Pb", "3j", 0.4147, 0.1069, 0], ["Pb", "3k", 0.1132, 0.7143, 0.5], ["Cl", "1c", "1/3", "2/3", 0], ["Cl", "1f", "2/3", "1/3", 0.5], ["F", "3j", 0.1135, 0.278, 0], ["F", "3j", 0.432, 0.3836, 0], ["F", "3k", 0.0374, 0.4254, 0.5], ["F", "3k", 0.2073, 0.1302, 0.5]], "relaxed_in": "r²SCAN", "starting_structure": "a measured one from the Crystallography Open Database"}, "ground_state": {"method": "r²SCAN", "program": "dft", "energy_above_hull_meV_per_atom": 0, "magnetic_order": "none"}, "notes_on_the_results": {"notes": ["A strain of about 1% moves atoms by up to 0.30 Å, too far for the stresses to be taken as linear in it, so there are no reliable elastic constants. The crystal is very soft along that motion, or unstable. Atoms of the site Pb1, counting that element's sites in the structure's order, move furthest, one of them roughly along c, under the strain ε₁ = +0.2%, ε₂ = +0.8%, ε₄ = −0.7%, ε₅ = +1.3%, ε₆ = +0.9% (x along a and y in the plane of a and b).", "A linear fit to the stresses all the same gives, in GPa, C₁₁ = 81.1, C₁₂ = 44.3, C₁₃ = 36.6, C₃₃ = 85.0, C₄₄ = 20.9 (atoms relaxed under strains of about 1%, x along a and y in the plane of a and b). Hill's mean of those gives a bulk modulus of 53.5 GPa and a shear modulus of 20.6 GPa. These numbers may be far off, and don't count as results."]}, "run_times": {"this_property": ["r²SCAN relaxation in a fixed cell for the elastic constants, 4 runs (21 atoms, 72 k-points): from 22 s (5 steps) to 80 s (6 steps) on 16 vCPUs (AMD EPYC), summing to 3.3 min."]}}